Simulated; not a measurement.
{"formula": "CCl4", "space_group": "P2_1/c", "property": "band gap under pressure", "method": {"name": "r²SCAN+rVV10, from cells of slightly less and more volume with the shape and atoms relaxed, at 0 K", "program": "dft", "known_error": "In our tests of r²SCAN on nine mostly stiff crystals without moments, the gap's dE/d ln V was on average 1.0 eV from the measured one and its dE/dP 7 meV per GPa, though a soft crystal's error per GPa can be many times that."}, "notes": ["Its molecules, chains or layers are only weakly bound to one another, so the modulus, and any slope per GPa, is rough.", "The remaining notes are on the crystal's structure and ground state.", "In a crystal of molecules, the gap in r²SCAN+rVV10 was typically 35 to 45% narrower than by G₀W₀ in our tests."], "structure": {"cell": {"a": 9.157, "b": 5.819, "c": 9.297, "beta": 104.15}, "sites": [["C", "4e", 0.2491, 0.0664, 0.1559], ["Cl", "4e", 0.0946, 0.5733, 0.7021], ["Cl", "4e", 0.2014, 0.1423, 0.6111], ["Cl", "4e", 0.2917, 0.5722, 0.5016], ["Cl", "4e", 0.4083, 0.0535, 0.309]], "relaxed_in": "r²SCAN+rVV10", "starting_structure": "a calculated one from the Materials Cloud three-dimensional crystals database, as copied in the data set Massive Atomic Diversity"}, "values": {"gap_slope_with_pressure_meV_per_GPa": -157, "gap_slope_with_log_volume_eV": 1.32, "least_direct_gap_slope_with_log_volume_eV": 1.05, "hydrostatic_bulk_modulus_GPa": 8.4}, "ground_state": {"method": "r²SCAN+rVV10", "program": "dft", "energy_above_hull_meV_per_atom": 0, "band_gap_eV": 4.6, "magnetic_order": "none"}, "notes_on_the_results": {"notes": ["With 2% less and more volume (steps of 0.02 in ln V), and the shape and atoms relaxed, the pressure changes by +0.18 and −0.16 GPa, which is a bulk modulus of 8.4 GPa. Each 1% of volume changes a by 0.42%, b by 0.20% and c by 0.42%, and the angles too.", "The r²SCAN+rVV10 gap changes by −27 meV when squeezed and by +26 meV when stretched, so dE/d ln V is 1.32 eV and dE/dP is −157.0 meV per GPa.", "The least direct gap changes by −22 meV when squeezed and by +20 meV when stretched, so its dE/d ln V is 1.05 eV and its dE/dP is −124.7 meV per GPa."]}, "run_times": {"this_property": ["r²SCAN+rVV10 relaxation in a fixed cell, 9 runs (20 atoms, 80 k-points): from 7 s (1 step) to 30 s (4 steps) on 16 vCPUs, summing to 2.4 min.", "r²SCAN+rVV10 single point with band energies, 3 runs (20 atoms, 24 k-points): from 11 s (bands at 39 k-points) to 16 s (bands at 56 k-points) on 16 vCPUs (Intel Xeon), summing to 40 s.", "Together these used 49 vCPU-minutes."]}}